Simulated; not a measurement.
{"property": "capture of carriers at a defect's level", "host": "monoclinic HfO₂", "formula": "HfO2", "space_group": "P2_1/c", "defect": "C on a site of O next to Ta on a site of Hf", "symbol": "C_O–Ta_Hf", "level": "(0/-1)", "lies_on": "site 1 of O's 2 kinds (4 Hf at a mean 2.20 Å in the crystal)", "series": ["Capture at the levels of C_O–Ta_Hf in monoclinic HfO₂", "Capture at the (0/-1) level of C_O in monoclinic HfO₂, alone and with a neighbouring defect", "Capture at the (0/-1) level of Ta_Hf in monoclinic HfO₂, alone and with a neighbouring defect"], "method": "Every value is calculated by DFT, and not measured, in our plane-wave PAW DFT code. Each is under its method's name: the screened hybrid HSE06; DD-r²SCAN, which is r²SCAN with a share of 1/ε∞ = 0.22 of unscreened exact exchange; the middle-range hybrid HISS; or plain r²SCAN, whose gap is too narrow. The cell has 144 sites, on r²SCAN's lattice, with one mean-value k-point and smooth cutoffs centred on 510 eV (HSE06 and HISS) and 540 eV (DD-r²SCAN and r²SCAN). Each charge's start came from a search of many sites, shapes and spins in r²SCAN and HSE06, on an earlier build. HSE06 relaxed those starts. To find two states that a downhill path joins, one charge's structure is then given the other charge and relaxed. Each method relaxed both states at those spins, and followed each along the line through the minima, with closed shells kept unpolarised. Lower electronic states were searched for at both minima's structures, and not at the other points. The points take a looser SCF tolerance than the default, which moved a test's energy by under 0.2 meV. Where the carrier leaves its orbital on the defect, the difference of the two curves is extended as a straight line. Levels have Kumagai and Oba's correction (Phys. Rev. B 89, 195205), and count from that method's own band edges. The ions beyond the cell are added, as a second vibration that a point charge displaces, to the relaxation energies, Huang–Rhys factors, light, barriers and cross-sections. Cross-sections follow Alkauskas, Yan and Van de Walle (Phys. Rev. B 90, 075202), on each method's anharmonic curves. All take HSE06's electron–phonon coupling with the bands within 26 meV of the edge, uncorrected for the cell's charge, and a point charge's Sommerfeld factor at HSE06's harmonic mean mass. That analysis is by our own code. There is no spin–orbit coupling, dispersion term, vibrational entropy or narrowing of the gap by vibrations.", "lab_check": {"result": "This kind missed most of the marks that were set before it was compared with measurements. Only its levels passed. The figures are HSE06's, mostly for Si, Ge and GaN, and no gate oxide or silicon nitride was checked.", "levels": "Passed in HSE06 and DD-r²SCAN, and missed in the other two. 55 of 57 were found, and missed by 0.13 eV on average (10% of the gap), and by up to 0.67. DD-r²SCAN's missed by 0.13, HISS's by 0.18 and r²SCAN's by 0.28. Differences within a host missed by 0.14 eV, which is 90% of their mean size, though those over 0.2 eV had the right sign in 93% of pairs. The only three in oxides (Ga₂O₃ and ZnO) were all about 0.4 eV too shallow (34 to 71% of their depth). HSE06's gaps of GaN and AlN are 8% too narrow, and the other hybrids' 5 to 16% too wide. Oxides' gaps may be further off.", "relaxation_energies": "Missed. 20 were too large by 0.17 eV on average (53% of the measured mean), as an offset and not a factor, and the other hybrids' were larger still. In GaN about 0.07 eV of that comes from how the measured ones are defined. Changes within a host were good to 28%, and those over 0.1 eV had the right sign in 96% of pairs. Ten phonon energies were 37% too low, largely as they leave out the ions beyond the cell.", "light": "Missed. All 16 energies were too low, by 0.45 eV on average (17%; DD-r²SCAN's missed by 12% and HISS's by 11%) and by up to 1.3 in ZnO, though changes over 0.2 eV within a host all had the right sign. Ten widths in GaN were within 11% on average, but their order was unreliable.", "cross_sections": "Missed badly. 30 of 44 got a value. The 16 that release under three times their relaxation energy were off by a median factor of 10, and by up to 10⁵. The other 14 were off by a median factor of about 6,000, and by up to 10¹⁰ or more, nearly all too low, as were all 7 at attractive centres.", "barriers": "Missed. The cross-sections' own had a value for only 11, which missed by 0.02 eV on average, or as much as their size. Of the 16 classical barriers on the curves, 8 were under 0.1 eV, and the rest were 0.12 to 2.3 eV. So a high barrier or a small cross-section here doesn't show that the real capture is slow."}, "known_error": "A random sample, of 69 levels of 25 defects, was repeated in HSE06 in a cell about twice as large, at one k-point. In gaps over 2 eV the levels moved by 0.3% of the gap on average, the relaxation energies by 1.5% of their mean and the barriers by 5% of theirs. In narrower gaps those were 1.3%, 7% and 27%, the last mostly in a few cases. Cross-sections typically moved under twofold, but at worst by over 10⁵ (in Ge). By the later, fuller set of those repeats, about one in nine distances between the minima, and one in seven Huang–Rhys factors, moved by 10% or more. Searching 26 crossings in all coordinates changed their barriers by about 20% of their mean, and lowered 5 by over 0.1 eV. In a small cell, VASP's HSE06 repeated 172 sums of the two relaxation energies to 0.3% of their mean in the wider gaps, and to 0.5% in the narrower. In one more it ended in another electronic state, and was 55% higher. A barrier that rests on an extended curve is rough. Searching 61 defects again, with three times the random moves, found a lower state at 7 of their 183 stable charges (4%).", "definitions": "Q is the mass-weighted distance along the straight line from the higher charge's minimum (x = 0) to the lower's (x = 1). A charge's relaxation energy is its energy at the other's structure above its own minimum. Its phonon energy is from the cell's curvature along Q about that minimum, and its Huang–Rhys factor counts the phonons in its relaxation. A barrier on the curves is the least classical energy at which the two states meet, with the carrier at its band's edge. Tunnelling or a crossing off the line can make a real activation energy far lower, and a repulsive centre's field adds to it. Marcus's is (released − λ)²/4λ, for the mean relaxation energy λ, where the two are within twofold. A capture is inverted if it releases more than the final charge's relaxation energy. Light's energies are vertical ones, between the level and that band's edge. They're given where they lie in the gap and both charges keep the carrier on the defect, and don't show that it glows. A width is at half height, for a Gaussian. It takes one vibration along the line for all those in the cell, and so is narrower than they would give wherever soft and stiff ones both take part. A cross-section is for direct capture by many phonons alone, into one final structure, and is the coefficient over √(3kT/m), with the density-of-states mass. It leaves out capture through excited or hydrogen-like states, other vibrations, Auger capture and light, so a real one can be far larger. The carrier is taken to be in its band, though many oxides trap holes by themselves. A host's atom between the sites, with an empty site beside it, has sometimes just swung aside by about 1 Å, with its bonds whole. A small v is a vacancy.", "notes_with_values_in_HSE06_unless_they_name_another_method": ["In this host HSE06 traps a hole with no defect, about 0.11 eV from its band's edge. So a defect binds one only by as much as its level is deeper than that.", "Some of these results are doubtful; see the notes after them."], "band_gap_eV": {"HSE06": 5.72, "DD-r²SCAN": 6.58, "HISS": 6.58, "r²SCAN": 4.59}, "level_above_valence_band_eV": {"HSE06": 2.63, "DD-r²SCAN": 3.16, "HISS": 3.3, "r²SCAN": 1.92}, "distance_between_the_minima_u½Å": {"HSE06": 2.62, "DD-r²SCAN": 2.66, "HISS": 2.68, "r²SCAN": 2.54}, "longest_move_of_an_atom_Å": {"HSE06": 0.13, "DD-r²SCAN": 0.13, "HISS": 0.14, "r²SCAN": 0.13}, "part_of_each_relaxation_energy_from_ions_beyond_the_cell_eV": 0.28, "states": [{"charge": 0, "net_spin_μB": 1, "structure_in_HSE06": "One C lies on a 4-fold site of O, with 1 Ta at 2.03 Å, 3 Hf at 2.25 to 2.34 Å and 7 O at 2.53 to 2.90 Å. One Ta lies on a 7-fold site of Hf, with 6 O at 1.95 to 2.26 Å and 1 C at 2.03 Å. Those two atoms are 2.03 Å apart.", "relaxation_energy_eV": {"HSE06": 1.02, "DD-r²SCAN": 1.06, "HISS": 1.11, "r²SCAN": 0.94}, "phonon_energy_meV": {"HSE06": 30, "DD-r²SCAN": 30, "HISS": 31, "r²SCAN": 29}, "Huang_Rhys_factor": {"HSE06": 28.0, "DD-r²SCAN": 29.0, "HISS": 30.0, "r²SCAN": 26.0}}, {"charge": -1, "net_spin_μB": 0, "structure_in_HSE06": "One C lies on a 4-fold site of O, with 1 Ta at 1.95 Å, 3 Hf at 2.17 to 2.22 Å and 4 O at 2.62 to 2.74 Å. One Ta lies on a 7-fold site of Hf, with 1 C at 1.95 Å and 6 O at 2.01 to 2.27 Å. Those two atoms are 1.95 Å apart.", "relaxation_energy_eV": {"HSE06": 1.03, "DD-r²SCAN": 1.07, "HISS": 1.11, "r²SCAN": 0.97}, "phonon_energy_meV": {"HSE06": 31, "DD-r²SCAN": 31, "HISS": 32, "r²SCAN": 30}, "Huang_Rhys_factor": {"HSE06": 28.0, "DD-r²SCAN": 29.0, "HISS": 30.0, "r²SCAN": 26.0}}], "electron_capture": {"reaction": "C_O–Ta_Hf(0) + e⁻ → C_O–Ta_Hf(-1)", "centre": "neutral", "energy_released_eV": {"HSE06": 3.09, "DD-r²SCAN": 3.42, "HISS": 3.27, "r²SCAN": 2.66}, "Marcus's_barrier_eV": {"HSE06": 1.04, "DD-r²SCAN": 1.3, "HISS": 1.05, "r²SCAN": 0.76}, "emitted_light_eV": {"HSE06": 2.05, "DD-r²SCAN": 2.35, "HISS": 2.16, "r²SCAN": 1.69}, "its_width_at_0_K_eV": {"HSE06": 0.5, "DD-r²SCAN": 0.51, "HISS": 0.52, "r²SCAN": 0.49}, "absorbed_light_that_frees_the_carrier_eV": {"HSE06": 4.1, "DD-r²SCAN": 4.48, "HISS": 4.38, "r²SCAN": 3.6}, "direct_multiphonon_cross_section_at_300_K_cm²": {"HSE06": 5e-24, "DD-r²SCAN": "under 1e-24", "HISS": 1.7e-24, "r²SCAN": 1.7e-21}, "in_HSE06": {"coupling_eV_per_u½Å": 0.033, "coupling_taken_at": "C_O–Ta_Hf(-1)", "Sommerfeld_factor_at_300_K": 1.0, "coefficient_at_300_K_cm³_per_s": 4.7e-17, "cross_section_cm²": {"150 K": "under 1e-24", "450 K": 1.4e-22}, "its_activation_energy_near_300_K_eV": 0.18}}, "hole_capture": {"reaction": "C_O–Ta_Hf(-1) + h⁺ → C_O–Ta_Hf(0)", "centre": "attractive", "energy_released_eV": {"HSE06": 2.63, "DD-r²SCAN": 3.16, "HISS": 3.3, "r²SCAN": 1.92}, "barrier_rests_on_an_extended_curve_in": "DD-r²SCAN, HISS and r²SCAN", "Marcus's_barrier_eV": {"HSE06": 0.63, "DD-r²SCAN": 1.03, "HISS": 1.08, "r²SCAN": 0.25}, "emitted_light_eV": {"HSE06": 1.62, "DD-r²SCAN": 2.1, "HISS": 2.19, "r²SCAN": 0.98}, "its_width_at_0_K_eV": {"HSE06": 0.5, "DD-r²SCAN": 0.51, "HISS": 0.52, "r²SCAN": 0.48}, "absorbed_light_that_frees_the_carrier_eV": {"HSE06": 3.67, "DD-r²SCAN": 4.23, "HISS": 4.41, "r²SCAN": 2.89}, "doubts_on_the_cross_section": "The coupling along the line is very weak, as it is where symmetry forbids it, so other vibrations, or a band just past the edge, may carry the capture. An attractive centre often captures much faster through its hydrogen-like states.", "direct_multiphonon_cross_section_at_300_K_cm²": {"HSE06": 1.8e-22, "DD-r²SCAN": "under 1e-24", "HISS": "under 1e-24", "r²SCAN": 9.2e-19}, "in_HSE06": {"coupling_eV_per_u½Å": 0.0012, "coupling_taken_at": "C_O–Ta_Hf(0)", "Sommerfeld_factor_at_300_K": 15.0, "coefficient_at_300_K_cm³_per_s": 1.2e-15, "cross_section_cm²": {"150 K": 3e-23, "450 K": 1.3e-21}, "its_activation_energy_near_300_K_eV": 0.11}}, "agreement_between_methods": {"the_level_lies": {"in the gap's lower half": "HSE06, DD-r²SCAN and r²SCAN", "in the gap's upper half": "HISS"}, "the_lower_barrier_on_the_curves_is": {"the hole's": "HSE06, DD-r²SCAN and r²SCAN", "the electron's": "HISS"}, "the_electron's_capture_is": {"inverted": "HSE06, DD-r²SCAN, HISS and r²SCAN"}, "the_hole's_capture_is": {"inverted": "HSE06, DD-r²SCAN, HISS and r²SCAN"}, "range_of_λ_among_the_hybrids_as_percent_of_its_mean": 8}, "atoms_in_HSE06": {"orbital_that_takes_the_carrier": "By Löwdin's projections at x = 0.5 and one k-point, which can make like atoms differ, it has 51% on C1 (mostly p), 9% on Hf3 (mostly d) and 8% on Ta1 (mostly d), and 1% on the half of the atoms that is furthest from the defect.", "bonds_and_near_distances_that_change_most_Å_from_0_to_-1": ["Hf3–C1 2.340 → 2.216", "O4–Ta1 2.122 → 2.232", "Hf4–O5 2.240 → 2.155", "Hf1–C1 2.247 → 2.170", "C1–Ta1 2.026 → 1.952", "Hf2–C1 2.284 → 2.216"], "columns": "atom | place at x = 0, in Å from the defect's middle | move to x = 1, in Å | moments at x = 0 and 1, in μB | Bader charges likewise", "nearest_atoms": ["C1 | -0.26 -0.72 -0.67 | -0.06 -0.01 -0.06 | 0.53 0.00 | -1.51 -1.85", "Ta1 | 0.26 0.72 0.67 | -0.05 -0.10 -0.07 | 0.03 0.00 | 2.89 2.81", "O2 | 1.94 -0.36 0.94 | 0.00 -0.02 -0.01 | 0.01 0.00 | -1.33 -1.34", "O3 | -1.27 1.76 1.60 | -0.02 -0.02 -0.01 | 0.00 0.00 | -1.39 -1.39", "O4 | 0.98 1.30 2.58 | 0.01 0.01 -0.01 | 0.00 0.00 | -1.35 -1.35", "O5 | -0.86 1.72 -0.96 | -0.04 0.10 -0.02 | 0.06 0.00 | -1.38 -1.39", "Hf1 | -1.96 -1.89 0.23 | 0.04 0.02 -0.02 | 0.06 0.00 | 2.68 2.65", "O6 | -0.80 -0.85 1.90 | -0.01 0.01 0.01 | 0.03 0.00 | -1.39 -1.39", "Hf2 | 0.68 -2.34 -1.97 | -0.03 0.03 0.04 | 0.04 0.00 | 2.70 2.69", "Hf3 | -1.54 0.22 -2.39 | 0.05 0.01 0.04 | 0.12 0.00 | 2.71 2.66", "O7 | -2.73 -1.26 -1.67 | -0.03 0.02 0.00 | 0.01 0.00 | -1.36 -1.36", "Hf4 | -1.97 3.27 0.22 | 0.01 0.00 0.00 | 0.00 0.00 | 2.77 2.77"]}, "curves_in_HSE06": {"columns": "x | Q in u½Å | the cell's energy in eV above its own minimum, of C_O–Ta_Hf(0) | of C_O–Ta_Hf(-1). Brackets mark a point that the curve leaves out, as one charge's electrons are changing their state there or before it, and a dash one that wasn't obtained.", "points": ["-1.91 | -4.99 | 2.597 | 5.811", "-1.40 | -3.65 | 1.398 | 4.046", "-0.91 | -2.38 | 0.598 | 2.628", "-0.44 | -1.15 | 0.139 | 1.517", "0.00 | 0.00 | 0.000 | 0.747", "0.25 | 0.65 | 0.046 | 0.424", "0.50 | 1.31 | 0.183 | 0.191", "0.75 | 1.96 | 0.412 | 0.048", "1.00 | 2.62 | 0.733 | 0.000", "1.43 | 3.74 | 1.491 | 0.145", "1.87 | 4.89 | 2.534 | 0.607", "2.31 | 6.04 | (3.787) | 1.408", "2.76 | 7.24 | – | 2.609"]}, "host_crystal": {"primitive_cell_Å": ["5.1136 0.0000 -0.0068", "0.0000 5.1816 0.0000", "-0.8647 0.0000 5.2237"], "supercell_matrix": [[-1, 2, -1], [1, 2, 1], [2, -1, -1]], "nearest_image_Å": 12.4, "means_over_directions_in_r²SCAN": {"optical_permittivity": 4.55, "static_permittivity": 17.6, "mean_longitudinal_optical_phonon_meV": 83}, "masses_of_one_band_and_valley_in_HSE06": {"electron": {"density_of_states": 1.6, "harmonic_mean": 1.3}, "hole": {"density_of_states": 3.1, "harmonic_mean": 2.7}}}, "notes_on_the_results": {"notes_with_values_in_HSE06_unless_they_name_another_method": ["C_O–Ta_Hf(0) is never the lowest charge (a negative U), by at least 0.03 eV: +2 and -1 are equal at 2.66 eV from the valence band's edge, though their lowest states and its own aren't all on one kind of site."]}, "run_times": ["HSE06 relaxation and search for lower electronic states in our DFT code, 3 runs (144 atoms): 38 to 47 s each on one H100.", "HSE06 in our DFT code: both charges' relaxations, the points of both curves, and the searches for lower electronic states (144 atoms): 431 s on one H100.", "HSE06 relaxation of the perfect supercell, and band edges in the primitive cell, in our DFT code (144 atoms): 19 s on one H200.", "HSE06 electron–phonon couplings with the band edges in our DFT code (144 atoms): 175 s on one H100.", "DD-r²SCAN in our DFT code: both charges' relaxations, the points of both curves, and the searches for lower electronic states (144 atoms): 326 s on one H100.", "DD-r²SCAN relaxation of the perfect supercell, and band edges in the primitive cell, in our DFT code (144 atoms): 17 s on one H200.", "HISS in our DFT code: both charges' relaxations, the points of both curves, and the searches for lower electronic states (144 atoms): 340 s on one H100.", "HISS relaxation of the perfect supercell, and band edges in the primitive cell, in our DFT code (144 atoms): 49 s on one H200.", "r²SCAN in our DFT code: both charges' relaxations, the points of both curves, and the searches for lower electronic states (144 atoms): 1,362 s on 32 vCPUs (AMD EPYC 9755).", "r²SCAN relaxation of the perfect supercell, and band edges in the primitive cell, in our DFT code (144 atoms): 20 s on 32 vCPUs (AMD EPYC)."]}